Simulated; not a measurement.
{"title": "Selective deposition: binding and first reactions of Mo(NtBu)₂(NMe₂)₂ [bis(tert-butylimido)bis(dimethylamido)molybdenum] on bare C54-TiSi₂(001)", "notation": "A star marks what is bound to the surface. NtBu is tert-butylimido and NMe₂ is dimethylamido.", "series": [{"series": "Selective deposition: Mo(NtBu)₂(NMe₂)₂ [bis(tert-butylimido)bis(dimethylamido)molybdenum] on each surface", "what_changes": "the surface"}, {"series": "Selective deposition: each precursor on bare C54-TiSi₂(001)", "what_changes": "the precursor"}], "method": {"slab": "The slab was cut from the bulk crystal, with 4 atomic layers. The lowest 2 are held at the bulk's places. For this record DFT relaxed all but the 48 held atoms of the slab's 96 (Ti₃₂Si₆₄), in a periodic cell of 12.55 by 12.62 Å at 98° (1.57 nm²) that is 30 Å high.", "dft": "Plane-wave PAW DFT, with a cutoff of 510 eV (around which the plane waves fade out), a 3×3 mesh of k-points centred on Γ, Gaussian smearing of 0.2 eV and a dipole correction. Each gas is one molecule in a box, at the same cutoff. Structures were converged on r²SCAN+rVV10's own forces, to 0.03 eV/Å unless a doubt says otherwise, by our optimiser, in which a learned potential only chooses the next point. Each energy is then a single point with a search for lower electronic states, magnetic ones included. The values in optB88-vdW, rev-vdW-DF2 and RPBE are such single points on r²SCAN+rVV10's structures, and not those methods' own minima or saddles. RPBE has no dispersion term, so can put a state that dispersion binds, as it does a large adsorbed molecule, far too high.", "search_for_poses": "Poses of the whole molecule were proposed by the learned potential PET-MAD-S 1.6.0 and another learned potential, from 240 starts and by brief heating. DFT relaxed 7 of the lowest. The bound state is the lowest that stayed whole, of those and of the reactions' own starts, and a lower one may exist.", "search_for_reactions": "The sorts of reaction were chosen by rule, from the molecule's groups and the face's sites. Each was searched with the potential PET-MAD (PET-MAD-S 1.6, learned from r²SCAN without spin), with D3(BJ) added, from many docked starts at a few sites of each kind and from the lowest poses, by climbing from half-made bonds and by driving them. DFT followed the likeliest paths of the likeliest sorts, going by their tops and by how firmly their products are held. A product is its own path's, and a lower one may lie at another site. A saddle has a negative curvature in DFT, and was followed down on both sides. No barrier was searched for between the gas, the bound state and a path's own start. A lower path, or another reaction altogether, may exist.", "warnings": "The optimiser's points go through the program's interface for dynamics, which can warn of a trajectory's energy whenever the search jumps to an unrelated structure. A real change of electronic state at a given structure shows against its single point, and is then listed as a doubt.", "states": "All of these are r²SCAN+rVV10's, unless a key names another method. An atom's number is its place in the cell, and a bonded neighbour is any atom within about 1.3 times the sum of the covalent radii, which at a saddle can be a mere contact. Energies count from the surface before the step, with any arriving gas far away. An imaginary wavenumber is from DFT's curvature along a direction that the optimiser's model gave, so its size is a lower limit. Where a molecule has no bound empty level, its LUMO is a state of its box. A d band's centre is taken from 10 eV below the Fermi level to 5 eV above. The dipole is the whole cell's, and is positive where its positive end is on top. Positions are those of the molecule and the atoms that hold it, with the vacuum along +z."}, "known_errors": ["This method's transition states missed our check against measurements: r²SCAN+rVV10 put 18 of 19, mostly of small molecules on silicon and metals, lower against the gas than experiments do, and was off by 0.38 eV on average (76% of their mean size, or 3.7 decades in a rate at 250 °C), and rev-vdW-DF2 by 0.30 eV (59%). A second check judged r²SCAN+rVV10's mean errors by pass marks that we fixed beforehand. Its measurements are mostly of small molecules, and its desorptions mostly of weakly bound ones, near 200 K. The 55 free-energy barriers to desorption from metals were 22% off, mostly too high, which passes, but is no better than guessing one value for all (rev-vdW-DF2 was 30% off, mostly too low, and misses). Without Au and Ag r²SCAN+rVV10's error is 32%, which would miss. The 31 on bare oxides and graphite were 18% off, which passes (rev-vdW-DF2 was 29% off, and misses). The 20 prefactors of desorption were 1.5 decades off, mostly too high, which only just passes, but is no better than guessing one value for all. The 16 free-energy barriers to a first reaction on metals were 26% off, mostly too low, which misses (rev-vdW-DF2 was 26% off, mostly too low, and misses). The 14 free-energy barriers to a layer's decomposition on metals were 51% off, mostly too high, which misses, and is no better than guessing one value for all (rev-vdW-DF2 was 50% off, and misses). The worst was four times too high, in a perfect layer that left its fragments no free site, and 3 more layers gave no value. The 10 chances that a precursor reacts at a collision were 4.2 decades off, too high in 8, which misses, and is no better than guessing one value for all (rev-vdW-DF2 was 4.0 decades off, too high in 8, and misses). About half of those references are our estimates from the dose that saturates a face, whereas the calculation is for its best site. The 12 chances that H₂ or CH₄ reacts at a collision with a metal were 1.6 decades off, too high in 12, which passes (rev-vdW-DF2 was 1.0 decades off, too high in 10, and passes). The 43 full layers' densities were 27% off, which misses. On metals the outcome was right for 42 of 43 molecules that react on heating, and 18 of 27 that leave whole, which misses. Another 5 of its slowest cases hadn't ended. No rate was checked for a precursor of Mo, Ru or Hf, on a native oxide, or for any precursor on a layer.", "In r²SCAN+rVV10, 39 bound states moved by 0.02 eV on average (1% of the binding), and by 0.2 eV at most. The tops of 34 fastest reactions moved by 0.11 eV (11% of the barrier): four were lower by 0.1 to 0.5 eV, and three were higher, the worst by 0.8 and 1.2 eV. Once a slower reaction's top fell by 0.5 eV, which made it the fastest. Both searches share their potentials and their rules for sites, so they can miss the same path.", "Outside the rates, energies are electronic ones, extrapolated to no smearing, with no zero-point, thermal or entropy terms and no spin–orbit coupling. They hold for this slab and coverage, and the slab's size wasn't varied for this case.", "The face is one ideal slab, without steps, defects or impurities other than any that its description names, and it carries one such molecule in each cell.", "These are calculated steps on ideal slabs, and no forecast of whether or where a film grows, even where the methods agree. A rule that we built on such steps called 22 of 50 published cases of selective deposition rightly (44%), where always saying “no selectivity” gets 25.", "The TiSi₂(001) slab isn't in its lowest form. The values here count from the slab as it was prepared, unless they say otherwise. We didn't test whether a state has taken a lower form."], "doubts": ["Some of these results are doubtful; see the notes after them."], "binding": {"value": {"quantity": "adsorption energy, which is negative where it binds. With its sign turned it's the barrier to desorption, if none lies in the way of adsorption", "eV": {"r²SCAN+rVV10": -3.76, "optB88-vdW": -3.62, "rev-vdW-DF2": -3.39, "RPBE": 0.53}, "agreement": "The slab's 3 methods with dispersion agree on the sign, and span 0.37 eV, or 10% of r²SCAN+rVV10's value. RPBE, without dispersion, has the opposite sign to r²SCAN+rVV10."}, "relaxed_poses_above_the_lowest_in_r²SCAN+rVV10_eV": "0.00 (it reacted), 0.16, 0.33, 0.65 (it reacted), 0.76, 0.79, 0.81. These are the relaxations' own energies, before any search for a lower magnetic state.", "held_by": "2 bonds between its Mo and the face's Si, 3 bonds between its N and the face's Ti and 1 bond between its N and the face's Si", "shortest_distances_Å": {"its Mo to the face's Si": 2.4, "its N to the face's Ti": 1.96, "its N to the face's Si": 1.93}, "its_most_stretched_bond": "Mo–N, by 25%", "states": {"the surface alone": {"bonded_neighbours_Å": {"Ti73": "8 Si at 2.51 to 2.86", "Si90": "Si66 2.43, Si86 2.51, Si81 2.72, Ti73 2.58, Ti56 2.60, Ti74 2.78, Ti80 2.86"}, "bader_charges_e": {"Ti73": 1.23, "Si90": -0.66}, "work_function_eV": 3.84, "d_band_centres_from_the_fermi_level_eV": {"Ti73": 0.67}, "dipole_e_Å": 0.05}, "the free molecule": {"bonded_neighbours_Å": {"Mo97": "N102 1.76, N116 1.76, N127 1.97, N136 1.97", "N102": "C99 1.44, Mo97 1.76"}, "bader_charges_e": {"Mo97": 2.28, "N102": -1.16}, "homo_lumo_gap_eV": {"r²SCAN+rVV10": 3.37}}, "the bound molecule": {"bonded_neighbours_Å": {"Ti73": "N102 1.96, Si90 2.56, Si93 2.62, Si86 2.68, Si66 2.68, Si89 2.81, Si57 2.92, Si81 2.95", "Si90": "Mo97 2.40, Si66 2.45, Si86 2.63, Ti56 2.49, Ti73 2.56, Ti80 2.61, Ti74 2.80", "Mo97": "N116 2.02, N102 2.03, N136 2.32, N127 2.47, Si90 2.40, Si81 2.50", "N102": "C99 1.48, Ti73 1.96, Mo97 2.03"}, "bader_charges_e": {"Ti73": 1.47, "Si90": -0.24, "Mo97": 1.07, "N102": -1.25, "sum over the atoms from the gas": -2.15}, "work_function_eV": 3.17, "dipole_e_Å": 0.61}}, "vibrations": {"method": "r²SCAN+rVV10, harmonic, with imaginary wavenumbers written as negative", "moving_atoms": "C12H30MoN4Si2", "zero_point_energy_less_the_reactants_eV": 0.11, "wavenumbers_per_cm": [3173, 3173, 3158, 3152, 3141, 3140, 3136, 3106, 3089, 3087, 3084, 3081, 3078, 3075, 3074, 3069, 3024, 3018, 3018, 3011, 3009, 3007, 2999, 2989, 2979, 2960, 2958, 2930, 2878, 2848, 1526, 1520, 1513, 1503, 1502, 1495, 1489, 1485, 1481, 1478, 1474, 1473, 1470, 1466, 1461, 1458, 1458, 1453, 1445, 1441, 1439, 1436, 1421, 1417, 1397, 1393, 1366, 1363, 1362, 1360, 1234, 1224, 1221, 1215, 1199, 1196, 1180, 1175, 1160, 1157, 1150, 1142, 1112, 1112, 1050, 1048, 1033, 1030, 1029, 1027, 953, 945, 940, 934, 922, 920, 908, 906, 904, 899, 782, 772, 585, 561, 550, 542, 532, 531, 511, 506, 456, 439, 426, 416, 409, 400, 399, 378, 373, 362, 341, 319, 311, 301, 296, 288, 285, 281, 273, 259, 254, 247, 240, 233, 227, 219, 216, 210, 203, 199, 193, 187, 182, 175, 170, 159, 158, 147, 137, 119, 114, 100, 80, 65, 56, 49, 21]}, "positions_Å": "Ti56 0.02 10.93 10.28; Si66 -0.87 13.61 10.32; Ti73 -1.46 14.59 12.74; Ti74 2.20 11.80 12.66; Ti80 -2.16 10.20 12.51; Si81 1.49 14.43 12.64; Si86 -3.15 12.56 12.25; Si90 -0.54 12.24 12.32; Mo97 0.33 13.08 14.39; C98 -1.10 14.14 17.12; C99 -1.91 14.70 15.95; C100 -2.01 16.23 16.09; C101 -3.38 14.22 16.07; N102 -1.28 14.29 14.67; H103 -0.09 14.54 17.12; H104 -1.04 13.05 17.06; H105 -1.56 14.38 18.08; H106 -2.65 16.63 15.30; H107 -2.48 16.47 17.05; H108 -1.06 16.74 16.05; H109 -3.46 13.17 16.35; H110 -3.91 14.39 15.13; H111 -3.88 14.80 16.85; C112 1.90 12.03 17.09; C113 2.63 11.45 15.87; C114 4.11 11.87 15.95; C115 2.66 9.91 16.00; N116 1.97 11.91 14.62; H117 1.89 13.12 17.05; H118 0.86 11.68 17.13; H119 2.38 11.73 18.02; H120 4.25 12.93 16.13; H121 4.60 11.34 16.77; H122 4.63 11.60 15.02; H123 1.67 9.48 16.16; H124 3.27 9.64 16.86; H125 3.10 9.46 15.11; C126 -0.49 9.99 15.12; N127 -1.13 11.09 14.40; C128 -2.38 11.33 15.10; H129 0.47 9.74 14.67; H130 -0.32 10.26 16.17; H131 -1.12 9.09 15.11; H132 -2.88 12.22 14.73; H133 -2.22 11.44 16.18; H134 -3.08 10.47 14.99; C135 1.07 16.21 14.98; N136 1.68 14.97 14.49; C137 2.98 14.87 15.13; H138 0.13 16.40 14.49; H139 1.74 17.06 14.81; H140 0.90 16.13 16.06; H141 3.50 13.99 14.80; H142 2.87 14.84 16.22; H143 3.61 15.76 14.91"}, "reactions": [{"sort": "scission of its Mo–NMe₂ bond", "equation": "Mo(NtBu)₂(NMe₂)₂ → Mo(NtBu)₂(NMe₂)* + NMe₂*", "reacting_bonds": {"where_the_path's_search_began": "with only the ligand brought to a Si atom bonded to two Si and four Ti", "bonds_to_break": ["Mo97–N136"], "pairs_that_the_search_drew_together": ["N136–Si81"]}, "outcome": "No barrier was found along this path. DFT followed it downhill to the reacted state. It starts 3.76 eV below the reactants apart, with the gas's nearest atom 2.0 Å from one of the surface's. That took a rough scan of the bonds' lengths out of a shallow minimum, which rose by no more than 0.01 eV. The product has a lower form, which a learned potential found and DFT relaxed, and the way to it wasn't calculated. The reaction energy is that form's.", "doubts": ["Some of these results are doubtful; see the notes after them."], "values": [{"quantity": "reaction energy with all the products on the surface, from the reactants apart", "eV": {"r²SCAN+rVV10": -4.95, "optB88-vdW": -4.92, "rev-vdW-DF2": -4.71, "RPBE": -1.43}, "agreement": "The slab's 3 methods with dispersion agree on the sign, and span 0.24 eV, or 5% of r²SCAN+rVV10's value. RPBE, without dispersion, has the same sign as r²SCAN+rVV10."}], "states": [{"state": "the path's start", "is": "a minimum", "energy_eV": -3.76, "lengths_Å": {"Mo97–N136": 2.48, "N136–Si81": 2.19}, "bonded_neighbours_Å": {"Si81": "N136 2.19, Mo97 2.42, Si58 2.52, Si94 2.56, Si90 2.91, Ti49 2.55, Ti77 2.59, Ti74 2.63, Ti73 2.87", "Mo97": "N116 2.03, N102 2.03, N127 2.47, N136 2.48, Si90 2.42, Si81 2.42", "N136": "C137 1.46, C135 1.46, Si81 2.19, Ti77 2.45, Mo97 2.48"}, "bader_charges_e": {"Si81": -0.04, "Mo97": 1.0, "N136": -1.27, "sum over the atoms from the gas": -2.17}, "work_function_eV": 3.07, "dipole_e_Å": 0.69, "other_bonds_since_the_reactants": "Ti73–N102, Ti74–N116, Ti77–N136, Ti80–N127, Si81–Mo97, Si85–Si91, Si90–Mo97 and Si90–N127 formed, and Si81–Si93, Si82–Si94 and Mo97–N127 parted"}, {"state": "the path's end", "is": "a minimum", "energy_eV": -4.1, "lengths_Å": {"Mo97–N136": 4.05, "N136–Si81": 1.98}, "bonded_neighbours_Å": {"Si81": "N136 1.98, Si94 2.50, Si58 2.87, Ti77 2.64, Ti74 2.71, Ti49 2.78, Ti73 2.91, Mo97 3.04", "Mo97": "N116 2.00, N102 2.02, N127 2.27, Si90 2.26, Si81 3.04", "N136": "C135 1.46, C137 1.47, Si81 1.98, Ti77 2.18"}, "bader_charges_e": {"Si81": 0.1, "Mo97": 0.92, "N136": -1.42, "sum over the atoms from the gas": -2.34}, "work_function_eV": 3.16, "dipole_e_Å": 0.62, "other_bonds_since_the_reactants": "Ti73–N102, Ti74–N116, Ti77–N136, Ti80–N127, Si81–Mo97 and Si90–Mo97 formed"}, {"state": "the settled product", "bonded_neighbours_Å": {"Si81": "Si58 2.45, Si94 2.57, Si90 2.83, Ti49 2.53, Ti74 2.62, Ti77 2.75, Ti73 2.80", "Mo97": "N116 1.97, N102 1.97, N127 2.19, Si90 2.26", "N136": "C137 1.45, C135 1.45, Ti77 1.97"}, "bader_charges_e": {"Si81": -0.58, "Mo97": 0.98, "N136": -1.18}, "work_function_eV": 3.25, "dipole_e_Å": 0.53}], "positions_Å": {"the settled product": "Ti49 2.69 3.14 10.28; Si58 3.57 0.49 10.32; Ti73 0.49 2.20 12.67; Ti74 3.84 -0.71 12.74; Ti77 4.97 3.93 12.65; Ti80 -0.30 -2.22 12.67; Si81 3.25 1.81 12.36; Si90 1.30 -0.21 12.06; Si94 5.78 1.35 12.43; Mo97 1.42 -0.03 14.30; C98 0.65 1.50 17.05; C99 0.35 2.42 15.87; C100 1.21 3.68 16.00; C101 -1.13 2.79 15.90; N102 0.66 1.76 14.58; H103 1.72 1.30 17.14; H104 0.12 0.55 16.96; H105 0.33 1.97 17.99; H106 1.05 4.15 16.97; H107 2.26 3.44 15.89; H108 0.94 4.40 15.22; H109 -1.76 1.90 15.77; H110 -1.37 3.49 15.10; H111 -1.38 3.26 16.85; C112 3.25 -1.15 17.04; C113 4.06 -0.52 15.90; C114 4.42 0.94 16.21; C115 5.36 -1.31 15.76; N116 3.29 -0.55 14.63; H117 2.25 -0.72 17.11; H118 3.15 -2.22 16.88; H119 3.76 -0.99 17.99; H120 3.52 1.55 16.33; H121 5.00 1.00 17.13; H122 5.00 1.36 15.39; H123 5.16 -2.34 15.45; H124 5.89 -1.33 16.71; H125 6.02 -0.85 15.02; C126 0.75 -2.87 15.48; N127 0.12 -1.74 14.77; C128 -1.09 -1.38 15.53; H129 1.72 -3.10 15.05; H130 0.88 -2.64 16.55; H131 0.12 -3.77 15.41; H132 -1.55 -0.48 15.12; H133 -0.86 -1.22 16.59; H134 -1.83 -2.19 15.47; C135 4.49 5.09 15.39; N136 5.26 4.18 14.58; C137 6.42 3.75 15.35; H138 3.53 5.33 14.93; H139 5.03 6.04 15.55; H140 4.29 4.66 16.38; H141 6.95 2.93 14.86; H142 6.12 3.42 16.35; H143 7.14 4.58 15.48"}, "notes_on_the_results": {"doubts": ["By the path's start, Ti80–N127, Si81–Mo97, Si90–Mo97 and Si90–N127 formed, and Si81–Si93, Si82–Si94 and Mo97–N127 parted too. The energies include that."]}}, {"sort": "scission of its Mo–NtBu bond", "equation": "Mo(NtBu)₂(NMe₂)₂ → Mo(NtBu)(NMe₂)₂* + NtBu*", "reacting_bonds": {"where_the_path's_search_began": "with only the ligand brought to a Ti atom bonded to eight Si and two Ti", "bonds_to_break": ["Mo97–N102"], "pairs_that_the_search_drew_together": ["N102–Ti73"]}, "outcome": "One saddle was found on the path. The product has a lower form, which a learned potential found and DFT relaxed, and the way to it wasn't calculated. The reaction energy is that form's.", "doubts": ["Some of these results are doubtful; see the notes after them."], "values": [{"quantity": "barrier, from the bound molecule to the highest saddle", "eV": {"r²SCAN+rVV10": 0.32, "optB88-vdW": 0.28, "rev-vdW-DF2": 0.2, "RPBE": -0.3}, "agreement": "The slab's 3 methods with dispersion span 0.12 eV, or 38% of r²SCAN+rVV10's value. RPBE, without dispersion, has the opposite sign to r²SCAN+rVV10."}, {"quantity": "energy of the highest saddle, from the reactants apart", "eV": {"r²SCAN+rVV10": -3.44, "optB88-vdW": -3.34, "rev-vdW-DF2": -3.19, "RPBE": 0.23}, "agreement": "The slab's 3 methods with dispersion agree on the sign, and span 0.25 eV, or 7% of r²SCAN+rVV10's value. RPBE, without dispersion, has the opposite sign to r²SCAN+rVV10."}, {"quantity": "reaction energy with all the products on the surface, from the reactants apart", "eV": {"r²SCAN+rVV10": -4.69, "optB88-vdW": -4.4, "rev-vdW-DF2": -4.31, "RPBE": -0.8}, "agreement": "The slab's 3 methods with dispersion agree on the sign, and span 0.38 eV, or 8% of r²SCAN+rVV10's value. RPBE, without dispersion, has the same sign as r²SCAN+rVV10."}], "states": [{"state": "the saddle", "is": "a saddle", "energy_eV": -3.44, "lengths_Å": {"Mo97–N102": 2.92, "N102–Ti73": 1.77}, "imaginary_wavenumber_per_cm": 49, "bonded_neighbours_Å": {"Ti73": "N102 1.77, 8 Si at 2.72 to 3.01", "Mo97": "N116 1.77, N136 2.04, N127 2.18, Si83 2.48, Si89 2.72", "N102": "C99 1.45, Ti73 1.77"}, "bader_charges_e": {"Ti73": 1.55, "Mo97": 1.53, "N102": -1.21, "sum over the atoms from the gas": -1.05}, "work_function_eV": 3.26, "dipole_e_Å": 0.53, "other_bonds_since_the_reactants": "Ti75–N127, Si83–Mo97 and Si89–Mo97 formed, and Si81–Si93 parted"}, {"state": "the settled product", "bonded_neighbours_Å": {"Ti73": "N102 2.51, Si57 2.54, Si66 2.56, Si90 2.64, Si83 2.73, Si93 2.73, Si89 2.80, Si86 2.90", "Mo97": "N116 1.76, N136 2.01, N127 2.16, Si83 2.51, Si89 2.68", "N102": "C99 1.52, Si90 1.84, Si81 1.85, Ti74 2.49, Ti73 2.51"}, "bader_charges_e": {"Ti73": 1.27, "Mo97": 1.43, "N102": -1.9}, "work_function_eV": 2.8, "dipole_e_Å": 0.92}], "notes_on_the_results": {"doubts": ["By the path's start, Ti75–N127, Si83–Mo97 and Si89–Mo97 formed, and Si81–Si93 and Mo97–N127 parted too. The energies include that.", "Another proposed path, which might be lower, came to nothing in DFT. It reacted in another way first."]}}], "other_sorts_that_were_searched": [{"sort": "scission of one of its C–H bonds", "equation": "Mo(NtBu)₂(NMe₂)₂ → C₁₂H₂₉MoN₄* + H*, by C–H scission", "outcome": "The potential ranked it behind those above, so DFT didn't follow it."}], "rates": {"about": "Rates are by transition-state theory, from each named method's energies on r²SCAN+rVV10's structures, with a value for each temperature. The spread is the range of the methods' logarithms. rev-vdW-DF2 and optB88-vdW are close kin, so their agreement shows little. Gases are ideal, with their translation, rigid rotation, symmetry number and spin. Calculated vibrations are r²SCAN+rVV10's harmonic ones, of the whole molecule and of the surface's light atoms that it engages. A small imaginary one counts as real, and any under 50 cm⁻¹ is raised to that. Estimated vibrations come from a rule of ours, which turns a gas's rigid motions into soft vibrations and is fitted to calculated ones, so their prefactors are only typical ones. On 919 calculated states, most of them outside that fit, it misses the free energy's thermal part by 12% on average (about 13-fold in a rate at 280 °C), and by far more with bulky ligands, so it's shifted to match a like calculated state where there is one. Every site is taken to cover 0.2 nm², to match the calculated one, to ignore its neighbours and to trap each molecule that strikes it while it's empty. Desorption follows from that by detailed balance. “At once” marks a constant over kT/h, about 10¹³ s⁻¹, where this theory fails and no spread is given. A reaction's rate is how fast an unreacted site is converted for good, if that were its only reaction. A product can fall back until its by-product leaves, or until a further step uses it up, which is assumed to take a second. Only the time that a site spends unreacted is counted, so a rate can exceed that step's. A reaction with no barrier, whose product lies below the bound molecule, is taken straight from the gas, with no wait as that molecule, so its rate is an upper limit. The rate includes the wait for a molecule, so it can't exceed the collisions, and methods that all reach that limit may still differ on the barrier. Tunnelling, other conformers and a weakly bound molecule's free gliding are left out, so the spread isn't the whole error. These are single steps on an ideal face, and not rates of growth.", "celsius": [150, 250, 350, 450], "gas_pressure_Pa": 10, "log10_collisions_with_a_site_per_second": [4.2, 4.1, 4.1, 4.0], "the_whole_molecule": {"vibrations": "calculated", "entropy_of_adsorption_J_per_mol_K_at_250_C_and_1_bar": -320, "desorption": {"log10_prefactor_per_second_at_250_C": 24.6, "arrhenius_activation_energy_eV_at_250_C": {"r²SCAN+rVV10": 3.67, "rev-vdW-DF2": 3.3, "optB88-vdW": 3.54}, "log10_rate_constant_per_second": {"r²SCAN+rVV10": [-19.2, -10.8, -5.2, -1.1], "rev-vdW-DF2": [-14.8, -7.2, -2.2, 1.5], "optB88-vdW": [-17.6, -9.5, -4.0, -0.1], "spread": [4.4, 3.6, 3.0, 2.6]}}, "log10_share_of_sites_taken_if_it_did_not_react": {"r²SCAN+rVV10": [0.0, 0.0, 0.0, 0.0], "rev-vdW-DF2": [0.0, 0.0, 0.0, 0.0], "optB88-vdW": [0.0, 0.0, 0.0, 0.0], "spread": [0.0, 0.0, 0.0, 0.0]}}, "reactions": [{"equation": "Mo(NtBu)₂(NMe₂)₂ → Mo(NtBu)₂(NMe₂)* + NMe₂*", "note": "No barrier was found on the path to its product, so its rate is an upper limit.", "vibrations": "calculated", "log10_chance_that_a_colliding_molecule_reacts_before_it_leaves": {"r²SCAN+rVV10": [0.0, 0.0, 0.0, 0.0], "rev-vdW-DF2": [0.0, 0.0, 0.0, 0.0], "optB88-vdW": [0.0, 0.0, 0.0, 0.0], "spread": [0.0, 0.0, 0.0, 0.0]}, "log10_rate_per_site_per_second_if_it_were_the_only_reaction": {"r²SCAN+rVV10": [4.2, 4.1, 4.1, 4.0], "rev-vdW-DF2": [4.2, 4.1, 4.1, 4.0], "optB88-vdW": [4.2, 4.1, 4.1, 4.0], "spread": [0.0, 0.0, 0.0, 0.0]}}, {"equation": "Mo(NtBu)₂(NMe₂)₂ → Mo(NtBu)(NMe₂)₂* + NtBu*", "vibrations": "calculated and estimated", "over_its_transition_state_from_the_bound_molecule": {"log10_prefactor_per_second_at_250_C": 14.8, "log10_rate_constant_per_second": {"r²SCAN+rVV10": [10.7, 11.5, 12.0, 12.4], "rev-vdW-DF2": [12.1, 12.6, 13.0, "at once"], "optB88-vdW": [11.2, 11.9, 12.3, 12.7], "spread": [1.4, 1.1, 1.0, null]}}, "log10_rate_per_site_per_second_if_it_were_the_only_reaction": {"r²SCAN+rVV10": [4.2, 4.1, 4.1, 4.0], "rev-vdW-DF2": [4.2, 4.1, 4.1, 4.0], "optB88-vdW": [4.2, 4.1, 4.1, 4.0], "spread": [0.0, 0.0, 0.0, 0.0]}}]}, "notes_on_the_results": {"doubts": ["This four-layer slab takes a slight (2×1) distortion, which is calculated and not a measured one.", "The face has rearranged under the bound molecule, in that 3 of its Si–Si and 2 of its Ti–Si bonds parted. The binding includes that, and no barrier to it was searched for.", "The bound molecule has a bond far longer than in the gas (Mo–N, by 25%), so it's only loosely called whole."]}, "run_times": ["placing of the adsorbate's starts, by geometry alone: 11 s on 4 vCPUs (Intel Xeon).", "relaxations with a learned potential, and not DFT, 2 runs (143 atoms): 3 to 50 s each on one shared H100.", "anneals by molecular dynamics, and relaxations with a learned potential, and not DFT, 3 runs (143 atoms): 28 to 56 s each on one shared H100.", "search for poses with the learned potential PET-MAD-S 1.6.0 and D3 (143 atoms): 1,872 s on 16 vCPUs (AMD EPYC).", "r²SCAN+rVV10 relaxation, with the learned potential PET-MAD choosing the steps, 10 runs (96 to 143 atoms): 149 to 1,656 s each on 16 vCPUs (AMD EPYC).", "r²SCAN+rVV10 single point, with a search for lower electronic states, 9 runs (96 to 143 atoms): 959 to 5,243 s each on 16 vCPUs (AMD EPYC, Intel Xeon).", "r²SCAN+rVV10 relaxation of a molecule in the DFT code, with the learned potential PET-MAD choosing the steps (47 atoms): 48 s on 16 vCPUs (AMD EPYC).", "r²SCAN+rVV10 single point of a molecule in the DFT code, with a search for lower electronic states (47 atoms): 57 s on 16 vCPUs (AMD EPYC).", "search for the step's paths with the learned potential PET-MAD and D3(BJ), 3 runs (143 atoms): 4,283 to 4,473 s each on 32 vCPUs (AMD EPYC).", "r²SCAN+rVV10 search for saddles and their ends in the DFT code, with the learned potential PET-MAD choosing the steps, 2 runs (143 atoms): 3,634 to 5,993 s each on 32 vCPUs (AMD EPYC, Intel Xeon).", "rev-vdW-DF2 single point, with a search for lower electronic states, 4 runs (96 to 143 atoms): 300 to 1,415 s each on 16 vCPUs (AMD EPYC, Intel Xeon).", "optB88-vdW single point, with a search for lower electronic states, 4 runs (96 to 143 atoms): 337 to 1,578 s each on 16 vCPUs (AMD EPYC, Intel Xeon).", "RPBE single point, with a search for lower electronic states, 4 runs (96 to 143 atoms): 292 to 798 s each on 16 vCPUs (AMD EPYC, Intel Xeon).", "rev-vdW-DF2 single point of a molecule in the DFT code, with a search for lower electronic states (47 atoms): 36 s on 16 vCPUs (AMD EPYC).", "optB88-vdW single point of a molecule in the DFT code, with a search for lower electronic states (47 atoms): 43 s on 16 vCPUs (AMD EPYC).", "RPBE single point of a molecule in the DFT code, with a search for lower electronic states (47 atoms): 25 s on 16 vCPUs (AMD EPYC).", "rev-vdW-DF2 single points on 2 structures in the DFT code, with a search for lower electronic states (143 atoms): 1,854 s on 16 vCPUs (AMD EPYC).", "optB88-vdW single points on 2 structures in the DFT code, with a search for lower electronic states (143 atoms): 1,475 s on 16 vCPUs (AMD EPYC).", "RPBE single points on 2 structures in the DFT code, with a search for lower electronic states (143 atoms): 1,130 s on 16 vCPUs (AMD EPYC).", "rev-vdW-DF2 single points on 3 structures in the DFT code, with a search for lower electronic states (143 atoms): 1,883 s on 16 vCPUs (AMD EPYC).", "optB88-vdW single points on 3 structures in the DFT code, with a search for lower electronic states (143 atoms): 1,887 s on 16 vCPUs (AMD EPYC).", "RPBE single points on 3 structures in the DFT code, with a search for lower electronic states (143 atoms): 3,291 s on 16 vCPUs (Intel Xeon).", "r²SCAN+rVV10 force constants by finite differences in the DFT code, 24 runs (47 to 143 atoms): 1,334 to 6,872 s each on 16 vCPUs (AMD EPYC, Intel Xeon)."]}